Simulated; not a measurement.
{"formula": "Na3Mn2TaS6", "space_group": "C2/m", "property": "relaxed structure and formation energy", "method": {"name": "r²SCAN", "program": "dft", "known_error": "On compounds other than oxides and halides in our tests, it missed measured formation enthalpies by 0.06 eV per atom and volumes by 1.6% on average. Its competing phases and elements may have used any of our builds. Put on one zero, their energies agreed within 0.13 meV per atom in nine of ten, but about one magnetic run in fifty ended in another state."}, "notes": ["A learned potential took the relaxation's first steps, and DFT finished it. No distortion of lower symmetry was looked for, except any that an order of spins or orbitals brings, so the crystal may be unstable against one.", "The values with spin–orbit coupling rest on a further run, with no atom moved and the spins started along c. All the others leave it out.", "The hull is built from a list of measured and predicted phases of these elements, in the same method. Most of those were relaxed by a learned potential and then loosely by DFT, which in a few left the potential's cell as it was.", "In our tests the cohesive energies of 22 transition metals missed by 0.4 eV per atom on average, and a compound carries its elements' errors in proportion.", "A label such as Na1 counts that element's sites, in the structure's order.", "Our list of phases has no other structure of this formula, so none was compared.", "r²SCAN can choose the wrong magnetic order, or give one to a crystal that really has none."], "caution": "Some of these results are doubtful; see the notes after them.", "structure": {"cell": {"a": 6.422, "b": 11.127, "c": 6.856, "beta": 108.25}, "sites": [["Na", "2a", 0, 0, 0], ["Na", "4g", 0, 0.3299, 0], ["Mn", "4h", 0, 0.1662, 0.5], ["Ta", "2d", 0, 0.5, 0.5], ["S", "4i", 0.253, 0, 0.7129], ["S", "8j", 0.2307, 0.3404, 0.7135]], "relaxed_in": "r²SCAN", "before_relaxation": {"source": "a calculated one from the Alexandria database", "space_group": "C2/m", "cell": {"a": 6.429, "b": 11.139, "c": 6.904, "beta": 108.14}, "sites": [["Na", "2a", 0, 0, 0], ["Na", "4g", 0, 0.3307, 0], ["Mn", "4h", 0, 0.1664, 0.5], ["Ta", "2d", 0, 0.5, 0.5], ["S", "4i", 0.2491, 0, 0.7099], ["S", "8j", 0.2309, 0.3392, 0.7109]]}}, "values": {"formation_energy_eV_per_atom": -1.258, "energy_above_hull_meV_per_atom": 19, "cohesive_energy_eV_per_atom": 4.21, "band_gap_eV": 0.81, "gap_is_direct": false, "least_direct_gap_eV": 0.84, "density_g_per_cm3": 3.94, "volume_Å3_per_atom": 19.39, "magnetic_order": "antiferromagnetic", "kind_of_order_is_decided_in_this_method": true, "net_moment_μB_per_formula_unit": 0.0, "formation_energy_with_spin_orbit_eV_per_atom": -1.257, "band_gap_with_spin_orbit_eV": 0.78, "dimensions_of_bonding": 3, "is_polar": false, "nearest_neighbours_Å": {"Ta–S": 2.47, "Mn–S": 2.59, "Na–S": 2.81}, "neighbours": {"Na1": "6 S (4 at 2.81 and 2 at 2.92 Å) [NaS₆ octahedron, angles 79 to 101°]", "Na2": "6 S (2 at 2.81, 2 at 2.83 and 2 at 2.88 Å) [NaS₆ octahedron, angles 78 to 100°]", "Mn": "6 S (4 at 2.59 and 2 at 2.60 Å) [MnS₆ octahedron, angles 83 to 94°]", "Ta": "6 S (2 at 2.47 and 4 at 2.48 Å) [TaS₆ octahedron]", "S1": "1 Ta at 2.47 Å, 2 Mn at 2.59 Å and 3 Na (2 at 2.83 and 1 at 2.92 Å)", "S2": "1 Ta at 2.48 Å, 2 Mn at 2.59 and 2.60 Å and 3 Na (2 at 2.81 and 1 at 2.88 Å)"}, "shortest_distances_of_other_pairs_Å": {"Na–Na": 3.67, "Mn–Mn": 3.7, "Mn–Ta": 3.71, "Na–Mn": 3.88, "Na–Ta": 3.89}, "lowest_mixture_of_other_formulas": [{"formula": "Na3TaS4", "space_group": "Fdd2", "share_of_atoms": 0.667, "formation_energy_eV_per_atom": -1.355, "structure_is_from": "the Materials Project"}, {"formula": "MnS", "space_group": "F-43m", "share_of_atoms": 0.333, "formation_energy_eV_per_atom": -1.12, "structure_is_from": "the Materials Project"}], "energy_above_that_mixture_meV_per_atom": 19}, "notes_on_the_results": {"notes": ["Through its 6 S, each Na shares edges with 6 Na, 4 Mn and 2 Ta, and corners with 4 Mn and 2 Ta. Through its 6 S, Mn shares edges with 6 Na, 3 Mn and 3 Ta, and corners with 6 Na. Through its 6 S, Ta shares edges with 6 Na and 6 Mn, and corners with 6 Na.", "The formation energy is relative to bcc Na, antiferromagnetic δ-Mn (lower in r²SCAN than its usual form), bcc Ta and orthorhombic S₈.", "The MnS in the mixture lies 45 meV per atom below its usual form, which is in space group Fm-3m (COD 9008675).", "The band gap is indirect, from the zone-boundary point k = (0, 1, 0) to the zone-boundary point k = (0.5, 0.5, −0.5). The least direct gap lies at the zone-boundary point k = (0, 1, 0). Here k is in the reciprocal axes of the conventional cell.", "Without a U, the gap in r²SCAN of a compound with moments on an open d shell can be several times too narrow."]}, "run_times": {"relaxation_and_ground_state": ["The learned potential PET-OMat, first guess at the structure, which DFT may not use (12 atoms): 7 s on 4 vCPUs (AMD EPYC).", "r²SCAN single point, 6 runs (12 atoms, spin-polarised): from 9 s (36 k-points) to 17 s (100 k-points, light settings) on 4 vCPUs (AMD EPYC), summing to 74 s.", "r²SCAN single point, 14 runs (spin-polarised): from 7 s (12 atoms, 180 k-points) to 53 s (24 atoms, 64 k-points, light settings) on 16 vCPUs, summing to 4.0 min.", "r²SCAN relaxation (12 atoms, 100 k-points, spin-polarised, 6 steps): 20 s on 16 vCPUs (Intel Xeon).", "r²SCAN single point with band energies, 3 runs (12 atoms, 180 k-points, spin-polarised): from 13 s (bands at 41 k-points) to 24 s (bands at 196 k-points) on 16 vCPUs (Intel Xeon), summing to 60 s.", "r²SCAN single point with band energies (12 atoms, 60 k-points, bands at 9 k-points, spin-polarised): 17 s on 4 vCPUs (Intel Xeon).", "r²SCAN+SOC single point with band energies (12 atoms, 60 k-points, bands at 9 k-points): 29 s on 16 vCPUs (Intel Xeon).", "Together these used 1.7 vCPU-hours."]}}